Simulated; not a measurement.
{"material": "InP₀.₈₇₅Sb₀.₁₂₅/Hg₀.₀₆₂₅Cd₀.₉₃₇₅S₀.₅Te₀.₅ on GaSb(110)", "family": "junctions between semiconductors of different families", "design": {"substrate": "GaSb", "face": "110", "first": "InP0.875Sb0.125", "second": "Hg0.0625Cd0.9375S0.5Te0.5"}, "junction": "InP₀.₈₇₅Sb₀.₁₂₅/Hg₀.₀₆₂₅Cd₀.₉₃₇₅S₀.₅Te₀.₅ on GaSb(110)", "substrate": "GaSb", "face": "110", "method": "VASP. Each layer is strained to the substrate's lattice and relaxed in r²SCAN+rVV10. Its band edges are HSE06's, plus the shift that spin–orbit coupling gives the valence edge in r²SCAN. A superlattice of the two, relaxed in r²SCAN, lines them up. An alloy's conduction edge is the centre of its lowest unfolded valley. Its valence edge comes from the centre of its cell's three top levels, split again by the standard three-band formula, with its parents' calculated splitting under this strain and the cell's own strength of spin–orbit coupling.", "check_against_measurements": {"summary": "Against 14 measured junctions between families, the barrier for holes missed by 0.38 eV on average and by up to 0.75. Ten have germanium or its tin alloy as one side, six of them from one laboratory, and all ten steps came out too large in size. Only two join a III–V to a II–VI, and both came out about 0.2 eV too small. The other two, with silicon and copper chloride, came out 0.6 eV too small, and silicon-rich layers were left out of these rules after that was seen. Ten were measured on (001), where the offset depends on the interface's make-up, and all were calculated on (110). Barriers for electrons missed by 0.34 on average, their changes were no better than predicting none, and the gaps weren't scored.", "properties": {"barrier for holes": {"bar": "missed, with values 0.38 eV off on average against a bar of 0.34, though its error in a change is 0.17 where predicting no change has 0.49", "least_change_taken_as_resolved": "0.65 eV"}}, "failed": {"barrier for electrons": "an error in a change of 0.34 eV, against a bar of 0.17 and 0.33 for predicting no change"}}, "limits": "The atoms are at rest and the interfaces abrupt. Each layer is taken as coherent and uniform, whether or not it could be grown so. This method's gaps are mostly too small, by up to about 0.3 eV in cubic III–V compounds, 0.5 in cubic II–VI ones and 0.9 in ZnO, so it can close a narrow gap that is really open. Real interfaces between families mix and dope each other, which is left out. Against the centre of the top levels in cells of 256 atoms, in r²SCAN without spin–orbit coupling, an alloy's valence edge was mostly within 0.04 eV, but up to 0.12 too low in alloys of very unlike anions, whose highest, partly localised level lay up to 0.18 above it. The small cell also mixes the valleys, so the conduction edge can lie 0.3 eV above the cell's lowest level, and is then uncertain by about 0.1.", "definition": "A barrier is the step in energy that a carrier meets in passing from the first layer into the second, as the mean of the superlattice's two interfaces. For electrons it is the second layer's conduction edge less the first's, and for holes the first layer's valence edge less the second's.", "barriers_eV": {"HSE06": {"electrons": 0.318, "holes": 0.452}, "HSE06 with spin–orbit coupling": {"electrons": 0.318, "holes": 0.333}}, "alignment_as_calculated": "of type I, with both carriers in the first layer, though its smaller barrier is near enough to zero for the method's error to change the type", "first_layer": {"material": "InP0.875Sb0.125", "cell": "one special quasirandom structure of 32 atoms", "unstrained_a_by_Vegards_law_A": 5.965, "mean_strain_in_plane_percent": 2.41, "strain_along_growth_axis_percent": -1.52, "mean_tensile_stress_in_plane_GPa": 3.0, "mean_bond_lengths_A": {"In–P": 2.591, "In–Sb": 2.773}, "band_gap_eV": {"HSE06": 0.626, "HSE06 with spin–orbit coupling": 0.589}, "HSE06_valleys_above_conduction_edge_eV": {"Γ": [0.0], "L": [0.83, 0.82, 1.15, 1.14], "X": [1.38, 1.39, 1.33], "Δ": [1.42, 1.42, 1.39]}, "splitting_of_top_two_valence_bands_from_its_parents_under_this_strain_eV": 0.205, "small_cells_own_highest_level_above_the_valence_edge_eV": 0.04, "structure_before_relaxing": {"cell_A": [[8.639, 0.0, 0.0], [0.0, 12.218, 0.0], [0.0, 0.0, 8.316]], "symbols": ["In", "P", "In", "P", "In", "P", "In", "P", "In", "P", "In", "P", "In", "P", "In", "P", "In", "P", "In", "P", "In", "Sb", "In", "P", "In", "P", "In", "P", "In", "P", "In", "Sb"], "positions_A": [[0.0, 0.0, 1.039], [0.0, 1.527, 3.118], [2.16, 3.054, 3.118], [2.16, 4.582, 1.039], [0.0, 0.0, 5.197], [0.0, 1.527, 7.276], [2.16, 3.054, 7.276], [2.16, 4.582, 5.197], [0.0, 6.109, 1.039], [0.0, 7.636, 3.118], [2.16, 9.164, 3.118], [2.16, 10.691, 1.039], [0.0, 6.109, 5.197], [0.0, 7.636, 7.276], [2.16, 9.164, 7.276], [2.16, 10.691, 5.197], [4.32, 0.0, 1.039], [4.32, 1.527, 3.118], [6.48, 3.054, 3.118], [6.48, 4.582, 1.039], [4.32, 0.0, 5.197], [4.32, 1.527, 7.276], [6.48, 3.054, 7.276], [6.48, 4.582, 5.197], [4.32, 6.109, 1.039], [4.32, 7.636, 3.118], [6.48, 9.164, 3.118], [6.48, 10.691, 1.039], [4.32, 6.109, 5.197], [4.32, 7.636, 7.276], [6.48, 9.164, 7.276], [6.48, 10.691, 5.197]]}, "structure_after_relaxing": {"cell_A": [[8.639, 0.0, 0.0], [0.0, 12.218, 0.0], [0.0, 0.0, 8.307]], "symbols": ["In", "P", "In", "P", "In", "P", "In", "P", "In", "P", "In", "P", "In", "P", "In", "P", "In", "P", "In", "P", "In", "Sb", "In", "P", "In", "P", "In", "P", "In", "P", "In", "Sb"], "positions_A": [[0.007, -0.02, 1.049], [0.023, 1.584, 3.089], [2.16, 3.067, 3.092], [2.139, 4.643, 1.068], [0.125, 0.106, 5.191], [0.03, 1.584, 7.3], [2.038, 3.189, 7.287], [2.14, 4.637, 5.163], [0.018, 6.093, 1.06], [0.022, 7.621, 3.097], [2.138, 9.113, 3.108], [2.14, 10.67, 1.059], [0.002, 6.12, 5.172], [0.022, 7.614, 7.289], [2.158, 9.14, 7.277], [2.12, 10.665, 5.172], [4.327, -0.142, 1.145], [4.298, 1.575, 3.071], [6.483, 3.041, 3.113], [6.502, 4.634, 1.063], [4.168, -0.017, 5.057], [4.307, 1.591, 7.29], [6.616, 3.156, 7.265], [6.504, 4.637, 5.163], [4.302, 6.063, 1.04], [4.295, 7.613, 3.098], [6.493, 9.0, 3.014], [6.509, 10.657, 1.066], [4.32, 6.091, 5.193], [4.295, 7.613, 7.29], [6.478, 9.023, 7.392], [6.496, 10.693, 5.186]]}}, "second_layer": {"material": "Hg0.0625Cd0.9375S0.5Te0.5", "cell": "one special quasirandom structure of 32 atoms", "unstrained_a_by_Vegards_law_A": 6.197, "mean_strain_in_plane_percent": -1.42, "strain_along_growth_axis_percent": 1.29, "mean_tensile_stress_in_plane_GPa": -0.9, "mean_bond_lengths_A": {"Cd–S": 2.554, "Cd–Te": 2.798, "Hg–S": 2.591, "Hg–Te": 2.797}, "band_gap_eV": {"HSE06": 1.396, "HSE06 with spin–orbit coupling": 1.24}, "HSE06_valleys_above_conduction_edge_eV": {"Γ": [0.0], "L": [1.59, 1.6, 1.39, 1.39], "X": [2.07, 2.07, 1.88], "Δ": [2.17, 2.16, 1.99]}, "splitting_of_top_two_valence_bands_from_its_parents_under_this_strain_eV": 0.076, "small_cells_own_highest_level_above_the_valence_edge_eV": 0.075, "structure_before_relaxing": {"cell_A": [[8.639, 0.0, 0.0], [0.0, 12.218, 0.0], [0.0, 0.0, 8.839]], "symbols": ["Hg", "Te", "Cd", "Te", "Cd", "S", "Cd", "S", "Cd", "S", "Cd", "S", "Cd", "S", "Cd", "S", "Cd", "Te", "Cd", "Te", "Cd", "Te", "Cd", "Te", "Cd", "Te", "Cd", "Te", "Cd", "S", "Cd", "S"], "positions_A": [[0.0, 0.0, 1.105], [0.0, 1.527, 3.315], [2.16, 3.054, 3.315], [2.16, 4.582, 1.105], [0.0, 0.0, 5.525], [0.0, 1.527, 7.734], [2.16, 3.054, 7.734], [2.16, 4.582, 5.525], [0.0, 6.109, 1.105], [0.0, 7.636, 3.315], [2.16, 9.164, 3.315], [2.16, 10.691, 1.105], [0.0, 6.109, 5.525], [0.0, 7.636, 7.734], [2.16, 9.164, 7.734], [2.16, 10.691, 5.525], [4.32, 0.0, 1.105], [4.32, 1.527, 3.315], [6.48, 3.054, 3.315], [6.48, 4.582, 1.105], [4.32, 0.0, 5.525], [4.32, 1.527, 7.734], [6.48, 3.054, 7.734], [6.48, 4.582, 5.525], [4.32, 6.109, 1.105], [4.32, 7.636, 3.315], [6.48, 9.164, 3.315], [6.48, 10.691, 1.105], [4.32, 6.109, 5.525], [4.32, 7.636, 7.734], [6.48, 9.164, 7.734], [6.48, 10.691, 5.525]]}, "structure_after_relaxing": {"cell_A": [[8.639, 0.0, 0.0], [0.0, 12.218, 0.0], [0.0, 0.0, 8.877]], "symbols": ["Hg", "Te", "Cd", "Te", "Cd", "S", "Cd", "S", "Cd", "S", "Cd", "S", "Cd", "S", "Cd", "S", "Cd", "Te", "Cd", "Te", "Cd", "Te", "Cd", "Te", "Cd", "Te", "Cd", "Te", "Cd", "S", "Cd", "S"], "positions_A": [[0.094, 0.044, 0.985], [0.057, 1.435, 3.401], [2.173, 3.27, 3.51], [2.111, 4.638, 1.061], [0.013, -0.187, 5.703], [0.082, 1.411, 7.687], [2.013, 3.073, 7.602], [2.094, 4.675, 5.619], [0.028, 6.503, 1.121], [0.078, 7.714, 3.386], [2.028, 9.361, 3.325], [2.07, 10.553, 1.057], [0.145, 6.325, 5.545], [0.062, 7.701, 7.715], [2.136, 9.196, 7.76], [2.109, 10.568, 5.593], [4.12, -0.185, 1.103], [4.255, 1.399, 3.388], [6.458, 3.09, 3.306], [6.544, 4.676, 1.028], [4.328, -0.369, 5.562], [4.276, 1.418, 7.711], [6.66, 2.876, 7.761], [6.528, 4.661, 5.605], [4.31, 6.331, 0.911], [4.276, 7.693, 3.374], [6.645, 9.168, 3.504], [6.509, 10.557, 1.068], [4.161, 6.139, 5.72], [4.261, 7.753, 7.689], [6.502, 8.991, 7.612], [6.547, 10.574, 5.615]]}}, "superlattice_before_relaxing": {"cell_A": [[8.639, 0.0, 0.0], [0.0, 12.218, 0.0], [0.0, 0.0, 34.368]], "symbols": ["In", "P", "In", "P", "In", "P", "In", "P", "In", "P", "In", "P", "In", "P", "In", "P", "In", "P", "In", "P", "In", "Sb", "In", "P", "In", "P", "In", "P", "In", "P", "In", "Sb", "In", "P", "In", "P", "In", "P", "In", "P", "In", "P", "In", "P", "In", "P", "In", "P", "In", "P", "In", "P", "In", "Sb", "In", "P", "In", "P", "In", "P", "In", "P", "In", "Sb", "Hg", "Te", "Cd", "Te", "Cd", "S", "Cd", "S", "Cd", "S", "Cd", "S", "Cd", "S", "Cd", "S", "Cd", "Te", "Cd", "Te", "Cd", "Te", "Cd", "Te", "Cd", "Te", "Cd", "Te", "Cd", "S", "Cd", "S", "Hg", "Te", "Cd", "Te", "Cd", "S", "Cd", "S", "Cd", "S", "Cd", "S", "Cd", "S", "Cd", "S", "Cd", "Te", "Cd", "Te", "Cd", "Te", "Cd", "Te", "Cd", "Te", "Cd", "Te", "Cd", "S", "Cd", "S"], "positions_A": [[0.007, 12.198, 1.049], [0.023, 1.584, 3.089], [2.16, 3.067, 3.092], [2.139, 4.643, 1.068], [0.125, 0.106, 5.191], [0.03, 1.584, 7.3], [2.038, 3.189, 7.287], [2.14, 4.637, 5.163], [0.018, 6.093, 1.06], [0.022, 7.621, 3.097], [2.138, 9.113, 3.108], [2.14, 10.67, 1.059], [0.002, 6.12, 5.172], [0.022, 7.614, 7.289], [2.158, 9.14, 7.277], [2.12, 10.665, 5.172], [4.327, 12.076, 1.145], [4.298, 1.575, 3.071], [6.483, 3.041, 3.113], [6.502, 4.634, 1.063], [4.168, 12.201, 5.057], [4.307, 1.591, 7.29], [6.616, 3.156, 7.265], [6.504, 4.637, 5.163], [4.302, 6.063, 1.04], [4.295, 7.613, 3.098], [6.493, 9.0, 3.014], [6.509, 10.657, 1.066], [4.32, 6.091, 5.193], [4.295, 7.613, 7.29], [6.478, 9.023, 7.392], [6.496, 10.693, 5.186], [0.007, 12.198, 9.356], [0.023, 1.584, 11.396], [2.16, 3.067, 11.4], [2.139, 4.643, 9.375], [0.125, 0.106, 13.498], [0.03, 1.584, 15.608], [2.038, 3.189, 15.594], [2.14, 4.637, 13.47], [0.018, 6.093, 9.368], [0.022, 7.621, 11.404], [2.138, 9.113, 11.416], [2.14, 10.67, 9.366], [0.002, 6.12, 13.479], [0.022, 7.614, 15.597], [2.158, 9.14, 15.585], [2.12, 10.665, 13.479], [4.327, 12.076, 9.452], [4.298, 1.575, 11.378], [6.483, 3.041, 11.421], [6.502, 4.634, 9.37], [4.168, 12.201, 13.365], [4.307, 1.591, 15.597], [6.616, 3.156, 15.572], [6.504, 4.637, 13.47], [4.302, 6.063, 9.347], [4.295, 7.613, 11.405], [6.493, 9.0, 11.322], [6.509, 10.657, 9.374], [4.32, 6.091, 13.5], [4.295, 7.613, 15.598], [6.478, 9.023, 15.699], [6.496, 10.693, 13.494], [0.094, 0.044, 17.6], [0.057, 1.435, 20.016], [2.173, 3.27, 20.125], [2.111, 4.638, 17.675], [0.013, 12.031, 22.318], [0.082, 1.411, 24.302], [2.013, 3.073, 24.216], [2.094, 4.675, 22.234], [0.028, 6.503, 17.736], [0.078, 7.714, 20.001], [2.028, 9.361, 19.94], [2.07, 10.553, 17.671], [0.145, 6.325, 22.159], [0.062, 7.701, 24.33], [2.136, 9.196, 24.375], [2.109, 10.568, 22.208], [4.12, 12.033, 17.718], [4.255, 1.399, 20.003], [6.458, 3.09, 19.92], [6.544, 4.676, 17.643], [4.328, 11.849, 22.176], [4.276, 1.418, 24.326], [6.66, 2.876, 24.376], [6.528, 4.661, 22.22], [4.31, 6.331, 17.526], [4.276, 7.693, 19.989], [6.645, 9.168, 20.119], [6.509, 10.557, 17.683], [4.161, 6.139, 22.335], [4.261, 7.753, 24.304], [6.502, 8.991, 24.227], [6.547, 10.574, 22.23], [0.094, 0.044, 26.476], [0.057, 1.435, 28.893], [2.173, 3.27, 29.001], [2.111, 4.638, 26.552], [0.013, 12.031, 31.194], [0.082, 1.411, 33.179], [2.013, 3.073, 33.093], [2.094, 4.675, 31.111], [0.028, 6.503, 26.613], [0.078, 7.714, 28.878], [2.028, 9.361, 28.816], [2.07, 10.553, 26.548], [0.145, 6.325, 31.036], [0.062, 7.701, 33.206], [2.136, 9.196, 33.252], [2.109, 10.568, 31.084], [4.12, 12.033, 26.594], [4.255, 1.399, 28.88], [6.458, 3.09, 28.797], [6.544, 4.676, 26.519], [4.328, 11.849, 31.053], [4.276, 1.418, 33.202], [6.66, 2.876, 33.252], [6.528, 4.661, 31.097], [4.31, 6.331, 26.402], [4.276, 7.693, 28.865], [6.645, 9.168, 28.996], [6.509, 10.557, 26.559], [4.161, 6.139, 31.212], [4.261, 7.753, 33.18], [6.502, 8.991, 33.104], [6.547, 10.574, 31.106]]}, "superlattice_after_relaxing": {"cell_A": [[8.639, 0.0, 0.0], [0.0, 12.218, 0.0], [0.0, 0.0, 34.368]], "symbols": ["In", "P", "In", "P", "In", "P", "In", "P", "In", "P", "In", "P", "In", "P", "In", "P", "In", "P", "In", "P", "In", "Sb", "In", "P", "In", "P", "In", "P", "In", "P", "In", "Sb", "In", "P", "In", "P", "In", "P", "In", "P", "In", "P", "In", "P", "In", "P", "In", "P", "In", "P", "In", "P", "In", "Sb", "In", "P", "In", "P", "In", "P", "In", "P", "In", "Sb", "Hg", "Te", "Cd", "Te", "Cd", "S", "Cd", "S", "Cd", "S", "Cd", "S", "Cd", "S", "Cd", "S", "Cd", "Te", "Cd", "Te", "Cd", "Te", "Cd", "Te", "Cd", "Te", "Cd", "Te", "Cd", "S", "Cd", "S", "Hg", "Te", "Cd", "Te", "Cd", "S", "Cd", "S", "Cd", "S", "Cd", "S", "Cd", "S", "Cd", "S", "Cd", "Te", "Cd", "Te", "Cd", "Te", "Cd", "Te", "Cd", "Te", "Cd", "Te", "Cd", "S", "Cd", "S"], "positions_A": [[0.007, 12.16, 1.104], [0.022, 1.669, 3.023], [2.157, 3.158, 3.002], [2.145, 4.656, 0.927], [0.124, 0.174, 5.115], [0.032, 1.657, 7.214], [2.043, 3.261, 7.2], [2.14, 4.715, 5.083], [0.018, 6.077, 1.012], [0.023, 7.686, 2.99], [2.145, 9.179, 3.042], [2.155, 10.726, 1.014], [0.003, 6.202, 5.09], [0.024, 7.695, 7.211], [2.159, 9.218, 7.213], [2.12, 10.733, 5.108], [4.321, 12.119, 1.124], [4.298, 1.666, 2.992], [6.482, 3.129, 3.083], [6.497, 4.664, 1.022], [4.169, 12.269, 4.973], [4.309, 1.653, 7.215], [6.616, 3.224, 7.203], [6.506, 4.718, 5.123], [4.305, 6.055, 1.025], [4.297, 7.676, 3.017], [6.49, 9.07, 2.883], [6.492, 10.723, 0.935], [4.322, 6.166, 5.122], [4.296, 7.695, 7.208], [6.48, 9.106, 7.303], [6.498, 10.753, 5.077], [0.009, 12.269, 9.262], [0.02, 1.666, 11.283], [2.164, 3.137, 11.296], [2.141, 4.724, 9.284], [0.136, 0.148, 13.347], [0.074, 1.685, 15.39], [2.099, 3.218, 15.414], [2.156, 4.72, 13.36], [0.019, 6.178, 9.297], [0.023, 7.687, 11.355], [2.146, 9.176, 11.351], [2.14, 10.74, 9.305], [0.011, 6.175, 13.438], [0.048, 7.674, 15.536], [2.137, 9.182, 15.453], [2.142, 10.757, 13.401], [4.329, 12.143, 9.39], [4.304, 1.651, 11.312], [6.481, 3.125, 11.323], [6.503, 4.719, 9.289], [4.169, 12.323, 13.338], [4.295, 1.575, 15.662], [6.592, 3.108, 15.361], [6.492, 4.713, 13.375], [4.305, 6.145, 9.261], [4.306, 7.691, 11.314], [6.501, 9.086, 11.262], [6.514, 10.728, 9.296], [4.315, 6.179, 13.411], [4.263, 7.703, 15.476], [6.486, 8.969, 15.525], [6.485, 10.788, 13.439], [0.093, 0.201, 17.359], [0.067, 1.253, 20.025], [2.146, 3.098, 20.266], [2.096, 4.609, 17.877], [0.017, 11.952, 22.397], [0.074, 1.34, 24.38], [2.007, 3.002, 24.314], [2.096, 4.59, 22.317], [0.034, 6.513, 17.8], [0.078, 7.658, 20.101], [2.019, 9.309, 19.96], [2.024, 10.522, 17.651], [0.141, 6.232, 22.238], [0.056, 7.61, 24.408], [2.135, 9.102, 24.435], [2.106, 10.479, 22.268], [4.114, 11.979, 17.731], [4.255, 1.275, 20.086], [6.487, 2.921, 19.949], [6.546, 4.643, 17.732], [4.321, 11.761, 22.282], [4.276, 1.358, 24.401], [6.66, 2.821, 24.412], [6.525, 4.565, 22.22], [4.289, 6.31, 17.573], [4.272, 7.648, 20.061], [6.647, 9.103, 20.237], [6.566, 10.574, 17.835], [4.165, 6.062, 22.394], [4.261, 7.652, 24.39], [6.497, 8.905, 24.331], [6.544, 10.499, 22.347], [0.083, -0.02, 26.565], [0.064, 1.348, 29.003], [2.172, 3.196, 29.112], [2.107, 4.555, 26.655], [0.007, 11.976, 31.329], [0.029, 1.383, 33.339], [2.001, 3.096, 33.298], [2.093, 4.614, 31.209], [0.022, 6.41, 26.688], [0.078, 7.653, 28.935], [2.023, 9.304, 28.873], [2.066, 10.485, 26.601], [0.144, 6.268, 31.082], [0.025, 7.608, 33.299], [2.153, 9.133, 33.383], [2.093, 10.471, 31.166], [4.114, 11.963, 26.656], [4.248, 1.319, 28.948], [6.463, 2.997, 28.875], [6.539, 4.585, 26.591], [4.32, 11.739, 31.097], [4.307, 1.443, 33.156], [6.654, 3.003, 33.475], [6.542, 4.593, 31.159], [4.306, 6.246, 26.503], [4.268, 7.63, 28.96], [6.643, 9.096, 29.081], [6.502, 10.488, 26.648], [4.175, 6.072, 31.301], [4.302, 7.618, 33.355], [6.491, 9.084, 33.344], [6.55, 10.487, 31.198]]}, "run_times": ["r²SCAN+rVV10 relaxation of a strained layer in VASP, 2 runs (32 atoms): 2,237 to 2,256 s each on 16 vCPUs (AMD EPYC).", "r²SCAN and HSE06 levels of a strained layer in VASP, 2 runs (32 atoms): 1,546 to 4,175 s each on 16 vCPUs (AMD EPYC, Intel Xeon).", "r²SCAN levels of a strained layer, without and with spin–orbit coupling, in VASP, 2 runs (32 atoms): 1,034 to 1,109 s each on 16 vCPUs (AMD EPYC).", "r²SCAN relaxation of the superlattice in VASP (128 atoms): 3,808 s on 60 vCPUs (AMD EPYC)."]}